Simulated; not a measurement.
{"formula": "Mg2Pd5Au2", "space_group": "C2/m", "property": "plasma frequency and Fermi velocity", "method": {"name": "r²SCAN", "program": "The DFT code and BoltzTraP2 26.3.1", "known_error": "In our tests on 28 metals, its plasma frequencies missed the measured ones by 13% in the median and were mostly too high, most of all in the magnets Fe and FeSn, at 1.7 and 2.6 times the measured."}, "notes": ["BoltzTraP2 interpolated the bands from 1171 irreducible k-points. The sums over the Fermi surface are at 300 K, without spin–orbit coupling. The plasma frequency is Drude's, unscreened. All electrons are taken to have one mean free path λ, which isn't calculated. Correlations that make electrons heavier are left out."], "values": {"plasma_frequency_eV": 4.76, "rms_fermi_velocity_1e5_m_per_s": 5.91, "resistivity_times_mean_free_path_1e-16_ohm_m2": 14.0, "lowest_plasma_frequency_eV": 4.42, "highest_plasma_frequency_eV": 5.33, "resistivity_times_mean_free_path_along_best_axis_1e-16_ohm_m2": 11.1, "resistivity_times_mean_free_path_along_worst_axis_1e-16_ohm_m2": 17.7}, "structure": {"cell": {"a": 12.012, "b": 4, "c": 6.219, "beta": 107.97}, "sites": [["Mg", "4i", 0.1236, 0, 0.6852], ["Pd", "2a", 0, 0, 0], ["Pd", "4i", 0.2215, 0, 0.3301], ["Pd", "4i", 0.3356, 0, 0.0017], ["Au", "4i", 0.4431, 0, 0.6632]], "relaxed_in": "r²SCAN", "starting_structure": "a calculated one from the Alexandria database"}, "ground_state": {"method": "r²SCAN", "program": "dft", "energy_above_hull_meV_per_atom": 41, "magnetic_order": "none"}, "notes_on_the_results": {"notes": ["The plasma frequency is 5.33 eV at 2° from a, 4.46 along b and 4.42 at 2° from the normal to the ab plane, with a root mean square of 4.76. On their own k-mesh, these sums have 0.39 states per eV and atom at the Fermi level.", "The resistivity times λ is 11.1 × 10⁻¹⁶ Ω m² at 6° from a, 14.7 along b and 17.7 at 6° from the normal to the ab plane, with a harmonic mean of 14.0."]}, "run_times": {"this_property": ["r²SCAN single point with band energies, 5 runs (9 atoms, 360 k-points): from 12 s (bands at 164 k-points) to 32 s (bands at 429 k-points) on 16 vCPUs, summing to 2.1 min.", "BoltzTraP2, band interpolation and Boltzmann transport, 3 runs (9 atoms, 6 bands): from 6 s (164 irreducible k-points) to 16 s (1,171 irreducible k-points) on 4 vCPUs, summing to 29 s.", "Together these used 35 vCPU-minutes."]}}